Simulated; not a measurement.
{"formula": "BaZnF4", "space_group": "Cmc2_1", "property": "shifts of the vibrations at Γ with pressure", "method": {"name": "harmonic modes at Γ, from force constants by perturbation theory in r²SCAN, in cells with 2% less and more volume, with the shape and atoms relaxed", "program": "The DFT code, with our own scripts for the modes and their slopes", "known_error": "In our tests on 14 insulators without moments, half of 62 measured slopes, all under 10 cm⁻¹ per GPa, were met within 0.4, and nine in ten within 1.1."}, "notes": ["A Grüneisen parameter is −d ln ν/d ln V, and a slope is that times the frequency over the bulk modulus, both at zero pressure and 0 K.", "In our tests, two codes' Grüneisen parameters differed by up to 0.15 for lines above 170 cm⁻¹, and mostly by up to 0.4 for those from 90 to 150, and none under 90 was compared. For a line near 90 cm⁻¹ that pressure softens fast, they were −5.9 and −4.4.", "Polar modes are taken at their transverse frequencies.", "The remaining notes are on the crystal's structure and ground state.", "The gap of a halide in r²SCAN is typically 25 to 35% too narrow, by our tests."], "structure": {"cell": {"a": 4.212, "b": 14.497, "c": 5.823}, "sites": [["Ba", "4a", 0, 0.1463, 0], ["Zn", "4a", 0, 0.4122, 0.0375], ["F", "4a", 0, 0.0777, 0.5483], ["F", "4a", 0, 0.3012, 0.2394], ["F", "4a", 0, 0.3312, 0.767], ["F", "4a", 0, 0.4718, 0.3615]], "relaxed_in": "r²SCAN", "starting_structure": "a measured one from the Crystallography Open Database"}, "values": {"highest_mode_slope_cm-1_per_GPa": 11.0, "highest_mode_gruneisen_parameter": 1.31, "least_gruneisen_parameter_of_modes_from_50_cm-1": 0.07, "modes": [{"frequency_cm-1": 53, "symmetry": "B2", "allowed_in": "Raman and infrared", "gruneisen_parameter": 3.5, "slope_cm-1_per_GPa": 3.3, "kinetic_energy_and_motion": "Ba 60%, F 30%"}, {"frequency_cm-1": 71, "symmetry": "A1", "allowed_in": "Raman and infrared", "gruneisen_parameter": 1.1, "slope_cm-1_per_GPa": 1.3, "kinetic_energy_and_motion": "Ba 83%"}, {"frequency_cm-1": 77, "symmetry": "A2", "allowed_in": "Raman", "gruneisen_parameter": 1.0, "slope_cm-1_per_GPa": 1.3, "kinetic_energy_and_motion": "Ba 66%, Zn 26%"}, {"frequency_cm-1": 87, "symmetry": "B2", "allowed_in": "Raman and infrared", "gruneisen_parameter": 1.0, "slope_cm-1_per_GPa": 1.5, "kinetic_energy_and_motion": "F 44%, Ba 31%, Zn 24%"}, {"frequency_cm-1": 93, "symmetry": "A1", "allowed_in": "Raman and infrared", "gruneisen_parameter": 1.4, "slope_cm-1_per_GPa": 2.2, "kinetic_energy_and_motion": "F 66%, Ba 18%, Zn 15%"}, {"frequency_cm-1": 112, "symmetry": "B1", "allowed_in": "Raman and infrared", "gruneisen_parameter": 0.8, "slope_cm-1_per_GPa": 1.5, "kinetic_energy_and_motion": "Zn 53%, Ba 36%"}, {"frequency_cm-1": 114, "symmetry": "A2", "allowed_in": "Raman", "gruneisen_parameter": 0.2, "slope_cm-1_per_GPa": 0.5, "kinetic_energy_and_motion": "Zn 68%, Ba 28%"}, {"frequency_cm-1": 136, "symmetry": "A1", "allowed_in": "Raman and infrared", "gruneisen_parameter": 0.8, "slope_cm-1_per_GPa": 1.8, "kinetic_energy_and_motion": "F 42%, Zn 31%, Ba 28%"}, {"frequency_cm-1": 144, "symmetry": "B2", "allowed_in": "Raman and infrared", "gruneisen_parameter": 0.8, "slope_cm-1_per_GPa": 2.0, "kinetic_energy_and_motion": "F 50%, Ba 43%"}, {"frequency_cm-1": 161, "symmetry": "A1", "allowed_in": "Raman and infrared", "gruneisen_parameter": 1.0, "slope_cm-1_per_GPa": 2.7, "kinetic_energy_and_motion": "F 96%"}, {"frequency_cm-1": 167, "symmetry": "B2", "allowed_in": "Raman and infrared", "gruneisen_parameter": 1.6, "slope_cm-1_per_GPa": 4.6, "kinetic_energy_and_motion": "F 76%, Zn 21%"}, {"frequency_cm-1": 169, "symmetry": "B1", "allowed_in": "Raman and infrared", "gruneisen_parameter": 0.3, "slope_cm-1_per_GPa": 0.8, "kinetic_energy_and_motion": "F 77%, Zn 21%"}, {"frequency_cm-1": 180, "symmetry": "A1", "allowed_in": "Raman and infrared", "gruneisen_parameter": 1.25, "slope_cm-1_per_GPa": 3.9, "kinetic_energy_and_motion": "F 92%"}, {"frequency_cm-1": 183, "symmetry": "B2", "allowed_in": "Raman and infrared", "gruneisen_parameter": 1.27, "slope_cm-1_per_GPa": 4.0, "kinetic_energy_and_motion": "F 85%"}, {"frequency_cm-1": 183, "symmetry": "A2", "allowed_in": "Raman", "gruneisen_parameter": 0.48, "slope_cm-1_per_GPa": 1.5, "kinetic_energy_and_motion": "F 98%"}, {"frequency_cm-1": 192, "symmetry": "A1", "allowed_in": "Raman and infrared", "gruneisen_parameter": 0.54, "slope_cm-1_per_GPa": 1.8, "kinetic_energy_and_motion": "F 69%, Zn 26%"}, {"frequency_cm-1": 199, "symmetry": "B1", "allowed_in": "Raman and infrared", "gruneisen_parameter": 0.9, "slope_cm-1_per_GPa": 3.1, "kinetic_energy_and_motion": "F 88%"}, {"frequency_cm-1": 203, "symmetry": "A2", "allowed_in": "Raman", "gruneisen_parameter": 0.67, "slope_cm-1_per_GPa": 2.4, "kinetic_energy_and_motion": "F 99%"}, {"frequency_cm-1": 224, "symmetry": "B2", "allowed_in": "Raman and infrared", "gruneisen_parameter": 0.12, "slope_cm-1_per_GPa": 0.5, "kinetic_energy_and_motion": "F 68%, Zn 32%"}, {"frequency_cm-1": 241, "symmetry": "A1", "allowed_in": "Raman and infrared", "gruneisen_parameter": 0.72, "slope_cm-1_per_GPa": 3.0, "kinetic_energy_and_motion": "F 50%, Zn 40%"}, {"frequency_cm-1": 242, "symmetry": "B2", "allowed_in": "Raman and infrared", "gruneisen_parameter": 0.07, "slope_cm-1_per_GPa": 0.3, "kinetic_energy_and_motion": "F 72%, Zn 24%"}, {"frequency_cm-1": 245, "symmetry": "A2", "allowed_in": "Raman", "gruneisen_parameter": 2.06, "slope_cm-1_per_GPa": 8.8, "kinetic_energy_and_motion": "F 93%"}, {"frequency_cm-1": 254, "symmetry": "B1", "allowed_in": "Raman and infrared", "gruneisen_parameter": 1.98, "slope_cm-1_per_GPa": 8.7, "kinetic_energy_and_motion": "F 98%"}, {"frequency_cm-1": 278, "symmetry": "A1", "allowed_in": "Raman and infrared", "gruneisen_parameter": 1.25, "slope_cm-1_per_GPa": 6.0, "kinetic_energy_and_motion": "F 81%, Zn 19%"}, {"frequency_cm-1": 293, "symmetry": "A1", "allowed_in": "Raman and infrared", "gruneisen_parameter": 1.41, "slope_cm-1_per_GPa": 7.2, "kinetic_energy_and_motion": "F 94%; stretches Zn–F"}, {"frequency_cm-1": 310, "symmetry": "B2", "allowed_in": "Raman and infrared", "gruneisen_parameter": 1.39, "slope_cm-1_per_GPa": 7.5, "kinetic_energy_and_motion": "F 86%"}, {"frequency_cm-1": 324, "symmetry": "A2", "allowed_in": "Raman", "gruneisen_parameter": 0.89, "slope_cm-1_per_GPa": 5.0, "kinetic_energy_and_motion": "F 97%; stretches Zn–F"}, {"frequency_cm-1": 339, "symmetry": "B1", "allowed_in": "Raman and infrared", "gruneisen_parameter": 0.8, "slope_cm-1_per_GPa": 4.7, "kinetic_energy_and_motion": "F 98%; stretches Zn–F"}, {"frequency_cm-1": 367, "symmetry": "B2", "allowed_in": "Raman and infrared", "gruneisen_parameter": 1.66, "slope_cm-1_per_GPa": 10.6, "kinetic_energy_and_motion": "F 75%, Zn 24%; stretches Zn–F"}, {"frequency_cm-1": 408, "symmetry": "B2", "allowed_in": "Raman and infrared", "gruneisen_parameter": 1.32, "slope_cm-1_per_GPa": 9.3, "kinetic_energy_and_motion": "F 89%; stretches Zn–F"}, {"frequency_cm-1": 429, "symmetry": "A1", "allowed_in": "Raman and infrared", "gruneisen_parameter": 1.22, "slope_cm-1_per_GPa": 9.1, "kinetic_energy_and_motion": "F 88%; stretches Zn–F"}, {"frequency_cm-1": 443, "symmetry": "A1", "allowed_in": "Raman and infrared", "gruneisen_parameter": 1.51, "slope_cm-1_per_GPa": 11.6, "kinetic_energy_and_motion": "F 86%; stretches Zn–F"}, {"frequency_cm-1": 485, "symmetry": "B2", "allowed_in": "Raman and infrared", "gruneisen_parameter": 1.31, "slope_cm-1_per_GPa": 11.0, "kinetic_energy_and_motion": "F 97%; stretches Zn–F"}], "bulk_modulus_GPa": 58, "percent_change_of_axes_for_1_percent_of_volume": {"a": 0.04, "b": 0.53, "c": 0.42}}, "ground_state": {"method": "r²SCAN", "program": "dft", "energy_above_hull_meV_per_atom": 2, "magnetic_order": "none"}, "notes_on_the_results": {"notes": ["A separate calculation of its harmonic spectrum, by frozen waves, found no imaginary mode at its own wavevectors."]}, "run_times": {"this_property": ["r²SCAN relaxation in a fixed cell, 6 runs (12 atoms, 216 k-points): from 12 s (4 steps) to 16 s (5 steps) on 16 vCPUs (AMD EPYC), summing to 83 s.", "r²SCAN DFPT Γ-point phonons with their ground state, 3 runs (12 atoms, 48 k-points): 20 to 23 s each on 16 vCPUs (AMD EPYC), summing to 64 s.", "Together these used 39 vCPU-minutes."]}}